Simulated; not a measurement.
{"formula": "Hg2SiTe4", "space_group": "I-42m", "property": "spin–orbit splittings at the band edges", "method": {"name": "r²SCAN with spin–orbit coupling", "program": "dft", "known_error": "In our tests on 11 semiconductors with no atom heavier than tellurium, r²SCAN's split-off energies were typically 5% under the measured ones (in Carrier and Wei, arXiv:cond-mat/0403409), while its gaps are usually too narrow, and its spin splittings have had only one test against measurement (Sakano et al., arXiv:1205.3005)."}, "notes": ["The bands, and so the gap, were made self-consistent with spin–orbit coupling, with no atom moved.", "The remaining notes are on the crystal's structure and ground state.", "Without spin–orbit coupling, a narrow gap in r²SCAN+rVV10 of a compound of Sb, Te, Hg or Tl can be too wide as well as too narrow.", "With spin–orbit coupling a gap in r²SCAN+rVV10 is usually too narrow, so it needn't be nearer the real one than the gap without."], "caution": "Some of these results are doubtful; see the notes after them.", "values": {"r²SCAN_gap_without_the_coupling_eV": 1.09, "r²SCAN_gap_with_the_coupling_eV": 0.83, "valence_top_at": "Γ", "conduction_bottom_at": "Γ", "valence_spin_splitting_meV": 0, "valence_spin_splitting_coefficient_α_eV_Å": 0.07, "conduction_spin_splitting_meV": 0, "conduction_spin_splitting_coefficient_α_eV_Å": 0.1}, "structure": {"cell": {"a": 6.432, "c": 11.351}, "sites": [["Hg", "4d", 0, 0.5, 0.25], ["Si", "2a", 0, 0, 0], ["Te", "8i", 0.2467, 0.2467, 0.1019]], "relaxed_in": "r²SCAN+rVV10", "starting_structure": "a calculated one from the Open Quantum Materials Database"}, "ground_state": {"method": "r²SCAN+rVV10", "program": "dft", "energy_above_hull_meV_per_atom": 18, "magnetic_order": "none"}, "notes_on_the_results": {"notes": ["Without the coupling, the valence edge at Γ has three levels within 519 meV. With it, the second pair of levels there lies 266 meV lower than the first, and the third 1.07 eV lower. The closest fit to one threefold level has a split-off energy of 816 meV. That doesn't count as a value, since levels so far apart may be unrelated, and fit by chance.", "Without the coupling, the conduction edge isn't a threefold level that lies clear of the other bands, so it gets no split-off energy.", "Spins at the valence edge: the band's two branches lie within 1 meV of each other. Near Γ they part by 2αk, with a linear coefficient α of 0.07 eV Å across [0 0 1] and next to nothing along it. The two branches carry next to no spin.", "Spins at the conduction edge: the band's two branches lie within 1 meV of each other. Near Γ they part by 2αk, with a linear coefficient α of 0.10 eV Å across [0 0 1] and next to nothing along it. The spins turn the opposite way to k as k goes round the point, in Dresselhaus's pattern. Their component along any one axis makes up at most 50% of their squared length, with each direction of k weighted by its splitting squared. Rashba's pattern makes up 0% of the spins' squared length, with the same weights.", "The remaining notes are on the crystal's structure and ground state.", "The crystal lies 18 meV per atom above another structure of this formula, one built by analogy with a form of Hg₂GeSe₄, in space group I-4."]}, "run_times": {"this_property": ["r²SCAN single point, 2 runs (7 atoms): 8 s (36 k-points) and 15 s (200 k-points) on 4 vCPUs (Intel Xeon).", "r²SCAN single point with band energies, 2 runs (7 atoms, 36 k-points): 15 s (bands at 3 k-points) and 19 s (bands at 49 k-points) on 4 vCPUs (Intel Xeon).", "r²SCAN+SOC single point with band energies (7 atoms, 36 k-points, with a search for the band edges over many further k-points): 36 s on 16 vCPUs (AMD EPYC).", "Together these used 13 vCPU-minutes."]}}